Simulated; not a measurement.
{"series": "Ions by the loss of NH2 from MH(NH2), in the gas", "what_changes": "the central atom, M", "about": "These values are gathered from the members' own records, and the series may have further members that aren't given here. A pair of members is compared in the methods that have both. The methods disagree on it if two put it in opposite orders, each by more than any stated margin, and it's otherwise too close to tell if one is within that margin. Signs are counted likewise. A percentage is null where the mean size is within the margin. Agreement between methods doesn't show that they're right.", "quantities": [{"quantity": "the threshold at 0 K of dissociative attachment, with the electron on what is lost, in eV", "methods_and_checks": ["A threshold is the least energy that an electron has to bring for the parts at rest, with no barrier or resonance calculated, and a negative one means that the step gives out energy. Single points in PySCF, in a triple-zeta basis with diffuse functions (quadruple zeta for CCSD(T)), on ωB97X-D3(BJ) structures, with a shared spin–orbit shift and, unless the value is vertical, zero-point energy. A member may never have been made. Each ion has the lowest form that any start reached. Other isomers weren't searched for, and may lie lower. Thresholds of attachment aren't checked against measurements."], "members": [{"member": "e⁻ + MgH(NH2) → MgH + NH2⁻", "ωB97M-V": 3.01, "PBE0-D3(BJ)": 2.86, "r²SCAN-D4": 2.84, "B2GP-PLYP-D3(BJ)": 2.94, "CCSD(T)": 2.94}, {"member": "e⁻ + ZnH(NH2) → ZnH + NH2⁻", "ωB97M-V": 2.96, "PBE0-D3(BJ)": 2.93, "r²SCAN-D4": 2.91, "B2GP-PLYP-D3(BJ)": 2.96, "CCSD(T)": 3.02}, {"member": "e⁻ + BH(NH2) → BH + NH2⁻", "ωB97M-V": 4.34, "PBE0-D3(BJ)": 4.8, "r²SCAN-D4": 4.88, "B2GP-PLYP-D3(BJ)": 4.48, "CCSD(T)": 4.17}, {"member": "e⁻ + AlH(NH2) → AlH + NH2⁻", "ωB97M-V": 2.25, "PBE0-D3(BJ)": 2.58, "r²SCAN-D4": 2.73, "B2GP-PLYP-D3(BJ)": 2.46, "CCSD(T)": 2.33}, {"member": "e⁻ + GaH(NH2) → GaH + NH2⁻", "ωB97M-V": 1.44, "PBE0-D3(BJ)": 1.65, "r²SCAN-D4": 1.74, "B2GP-PLYP-D3(BJ)": 1.57, "CCSD(T)": 1.44}, {"member": "e⁻ + InH(NH2) → InH + NH2⁻", "ωB97M-V": 0.98, "PBE0-D3(BJ)": 1.1, "r²SCAN-D4": 1.17, "B2GP-PLYP-D3(BJ)": 0.97, "CCSD(T)": 0.89}, {"member": "e⁻ + SiH(NH2) → SiH + NH2⁻", "ωB97M-V": 3.91, "PBE0-D3(BJ)": 3.86, "r²SCAN-D4": 3.82, "B2GP-PLYP-D3(BJ)": 3.82, "CCSD(T)": 3.77}, {"member": "e⁻ + GeH(NH2) → GeH + NH2⁻", "ωB97M-V": 3.07, "PBE0-D3(BJ)": 3.15, "r²SCAN-D4": 3.13, "B2GP-PLYP-D3(BJ)": 3.11, "CCSD(T)": 3.05}, {"member": "e⁻ + SnH(NH2) → SnH + NH2⁻", "ωB97M-V": 2.5, "PBE0-D3(BJ)": 2.57, "r²SCAN-D4": 2.54, "B2GP-PLYP-D3(BJ)": 2.54, "CCSD(T)": 2.48}, {"member": "e⁻ + PH(NH2) → PH + NH2⁻", "note": "PH(NH2) keeps 1 imaginary mode, of up to 79i cm⁻¹, which pushing the atoms that way didn't remove.", "ωB97M-V": 2.72, "PBE0-D3(BJ)": 2.75, "r²SCAN-D4": 2.64, "B2GP-PLYP-D3(BJ)": 2.6, "CCSD(T)": 2.5}, {"member": "e⁻ + AsH(NH2) → AsH + NH2⁻", "ωB97M-V": 2.09, "PBE0-D3(BJ)": 2.2, "r²SCAN-D4": 2.12, "B2GP-PLYP-D3(BJ)": 2.06, "CCSD(T)": 1.96}, {"member": "e⁻ + SeH(NH2) → SeH + NH2⁻", "ωB97M-V": 1.65, "PBE0-D3(BJ)": 1.79, "r²SCAN-D4": 1.67, "B2GP-PLYP-D3(BJ)": 1.62, "CCSD(T)": 1.6}], "agreement": {"margin": 0.05, "all methods": {"on_each_member's_sign": {"agree": 12, "disagree": 0}, "on_each_pair's_order": {"agree": 60, "disagree": 3, "too_close_to_tell": 3}}, "PBE0-D3(BJ) against ωB97M-V": {"on_each_member's_sign": {"agree": 12, "disagree": 0}, "on_each_pair's_order": {"agree": 64, "disagree": 0, "too_close_to_tell": 2}, "mean_difference": 0.11, "mean_absolute_difference_as_percent_of_the_mean_size": 5.8, "mean_absolute_difference_in_changes_between_members_as_percent_of_their_mean_size": 16.5}, "r²SCAN-D4 against ωB97M-V": {"on_each_member's_sign": {"agree": 12, "disagree": 0}, "on_each_pair's_order": {"agree": 62, "disagree": 3, "too_close_to_tell": 1}, "mean_difference": 0.106, "mean_absolute_difference_as_percent_of_the_mean_size": 6.6, "mean_absolute_difference_in_changes_between_members_as_percent_of_their_mean_size": 22.3}, "B2GP-PLYP-D3(BJ) against ωB97M-V": {"on_each_member's_sign": {"agree": 12, "disagree": 0}, "on_each_pair's_order": {"agree": 64, "disagree": 0, "too_close_to_tell": 2}, "mean_difference": 0.0175, "mean_absolute_difference_as_percent_of_the_mean_size": 2.9, "mean_absolute_difference_in_changes_between_members_as_percent_of_their_mean_size": 10.1}, "CCSD(T) against ωB97M-V": {"on_each_member's_sign": {"agree": 12, "disagree": 0}, "on_each_pair's_order": {"agree": 63, "disagree": 0, "too_close_to_tell": 3}, "mean_difference": -0.0642, "mean_absolute_difference_as_percent_of_the_mean_size": 3.4, "mean_absolute_difference_in_changes_between_members_as_percent_of_their_mean_size": 9.4}}}, {"quantity": "the threshold at 0 K of dissociative ionisation, in eV", "methods_and_checks": ["A threshold is the least energy that an electron has to bring for the parts at rest, with no barrier or resonance calculated, and a negative one means that the step gives out energy. Single points in PySCF, in a triple-zeta basis with diffuse functions (quadruple zeta for CCSD(T)), on ωB97X-D3(BJ) structures, with a shared spin–orbit shift and, unless the value is vertical, zero-point energy. A member may never have been made. Each ion has the lowest form that any start reached. Other isomers weren't searched for, and may lie lower. The check that follows covers only the members that are marked as within it. On 16 measured thresholds of dissociative ionisation (of halomethanes, three hydrides and three carbonyls), ωB97M-V is off by a mean of 0.25 eV (2.1%), which passes the limit of 3% that was set beforehand, as do its trends."], "members": [{"member": "e⁻ + MgH(NH2) → MgH⁺ + NH2 + 2 e⁻", "ωB97M-V": 10.54, "PBE0-D3(BJ)": 10.48, "r²SCAN-D4": 10.47, "B2GP-PLYP-D3(BJ)": 10.55, "CCSD(T)": 10.58}, {"member": "e⁻ + ZnH(NH2) → ZnH⁺ + NH2 + 2 e⁻", "ωB97M-V": 11.45, "PBE0-D3(BJ)": 11.4, "r²SCAN-D4": 11.55, "B2GP-PLYP-D3(BJ)": 11.47, "CCSD(T)": 11.55}, {"member": "e⁻ + BH(NH2) → BH⁺ + NH2 + 2 e⁻", "ωB97M-V": 14.75, "PBE0-D3(BJ)": 14.86, "r²SCAN-D4": 14.77, "B2GP-PLYP-D3(BJ)": 14.64, "CCSD(T)": 14.67}, {"member": "e⁻ + AlH(NH2) → AlH⁺ + NH2 + 2 e⁻", "ωB97M-V": 11.12, "PBE0-D3(BJ)": 11.25, "r²SCAN-D4": 11.27, "B2GP-PLYP-D3(BJ)": 11.21, "CCSD(T)": 11.34}, {"member": "e⁻ + GaH(NH2) → GaH⁺ + NH2 + 2 e⁻", "ωB97M-V": 10.56, "PBE0-D3(BJ)": 10.55, "r²SCAN-D4": 10.62, "B2GP-PLYP-D3(BJ)": 10.57, "CCSD(T)": 10.66}, {"member": "e⁻ + InH(NH2) → InH⁺ + NH2 + 2 e⁻", "ωB97M-V": 9.68, "PBE0-D3(BJ)": 9.56, "r²SCAN-D4": 9.58, "B2GP-PLYP-D3(BJ)": 9.56, "CCSD(T)": 9.64}, {"member": "e⁻ + SiH(NH2) → SiH⁺ + NH2 + 2 e⁻", "ωB97M-V": 12.31, "PBE0-D3(BJ)": 12.48, "r²SCAN-D4": 12.55, "B2GP-PLYP-D3(BJ)": 12.33, "CCSD(T)": 12.41}, {"member": "e⁻ + GeH(NH2) → GeH⁺ + NH2 + 2 e⁻", "ωB97M-V": 11.42, "PBE0-D3(BJ)": 11.53, "r²SCAN-D4": 11.65, "B2GP-PLYP-D3(BJ)": 11.49, "CCSD(T)": 11.54}, {"member": "e⁻ + SnH(NH2) → SnH⁺ + NH2 + 2 e⁻", "ωB97M-V": 10.45, "PBE0-D3(BJ)": 10.46, "r²SCAN-D4": 10.55, "B2GP-PLYP-D3(BJ)": 10.45, "CCSD(T)": 10.5}, {"member": "e⁻ + PH(NH2) → PH⁺ + NH2 + 2 e⁻", "note": "PH(NH2) keeps 1 imaginary mode, of up to 79i cm⁻¹, which pushing the atoms that way didn't remove.", "ωB97M-V": 13.35, "PBE0-D3(BJ)": 13.54, "r²SCAN-D4": 13.56, "B2GP-PLYP-D3(BJ)": 13.3, "CCSD(T)": 13.35}, {"member": "e⁻ + AsH(NH2) → AsH⁺ + NH2 + 2 e⁻", "ωB97M-V": 12.2, "PBE0-D3(BJ)": 12.37, "r²SCAN-D4": 12.45, "B2GP-PLYP-D3(BJ)": 12.2, "CCSD(T)": 12.23}, {"member": "e⁻ + SeH(NH2) → SeH⁺ + NH2 + 2 e⁻", "ωB97M-V": 12.1, "PBE0-D3(BJ)": 12.11, "r²SCAN-D4": 12.02, "B2GP-PLYP-D3(BJ)": 11.99, "CCSD(T)": 12.07}], "agreement": {"margin": 0.05, "all methods": {"on_each_member's_sign": {"agree": 12, "disagree": 0}, "on_each_pair's_order": {"agree": 63, "disagree": 1, "too_close_to_tell": 2}}, "PBE0-D3(BJ) against ωB97M-V": {"on_each_member's_sign": {"agree": 12, "disagree": 0}, "on_each_pair's_order": {"agree": 63, "disagree": 0, "too_close_to_tell": 3}, "mean_difference": 0.055, "mean_absolute_difference_as_percent_of_the_mean_size": 0.8, "mean_absolute_difference_in_changes_between_members_as_percent_of_their_mean_size": 7.7}, "r²SCAN-D4 against ωB97M-V": {"on_each_member's_sign": {"agree": 12, "disagree": 0}, "on_each_pair's_order": {"agree": 63, "disagree": 1, "too_close_to_tell": 2}, "mean_difference": 0.0925, "mean_absolute_difference_as_percent_of_the_mean_size": 1.2, "mean_absolute_difference_in_changes_between_members_as_percent_of_their_mean_size": 9.5}, "B2GP-PLYP-D3(BJ) against ωB97M-V": {"on_each_member's_sign": {"agree": 12, "disagree": 0}, "on_each_pair's_order": {"agree": 64, "disagree": 0, "too_close_to_tell": 2}, "mean_difference": -0.0142, "mean_absolute_difference_as_percent_of_the_mean_size": 0.4, "mean_absolute_difference_in_changes_between_members_as_percent_of_their_mean_size": 5.0}, "CCSD(T) against ωB97M-V": {"on_each_member's_sign": {"agree": 12, "disagree": 0}, "on_each_pair's_order": {"agree": 64, "disagree": 0, "too_close_to_tell": 2}, "mean_difference": 0.0508, "mean_absolute_difference_as_percent_of_the_mean_size": 0.7, "mean_absolute_difference_in_changes_between_members_as_percent_of_their_mean_size": 6.0}}}, {"quantity": "the threshold at 0 K of dissociative attachment, with the electron on what remains, in eV", "methods_and_checks": ["A threshold is the least energy that an electron has to bring for the parts at rest, with no barrier or resonance calculated, and a negative one means that the step gives out energy. Single points in PySCF, in a triple-zeta basis with diffuse functions (quadruple zeta for CCSD(T)), on ωB97X-D3(BJ) structures, with a shared spin–orbit shift and, unless the value is vertical, zero-point energy. A member may never have been made. Each ion has the lowest form that any start reached. Other isomers weren't searched for, and may lie lower. Thresholds of attachment aren't checked against measurements."], "members": [{"member": "e⁻ + MgH(NH2) → MgH⁻ + NH2", "ωB97M-V": 2.84, "PBE0-D3(BJ)": 2.62, "r²SCAN-D4": 2.66, "B2GP-PLYP-D3(BJ)": 2.88, "CCSD(T)": 2.79}, {"member": "e⁻ + ZnH(NH2) → ZnH⁻ + NH2", "ωB97M-V": 2.8, "PBE0-D3(BJ)": 2.71, "r²SCAN-D4": 2.7, "B2GP-PLYP-D3(BJ)": 2.88, "CCSD(T)": 2.89}, {"member": "e⁻ + BH(NH2) → BH⁻ + NH2", "ωB97M-V": 4.87, "PBE0-D3(BJ)": 4.95, "r²SCAN-D4": 4.89, "B2GP-PLYP-D3(BJ)": 4.98, "CCSD(T)": 4.79}, {"member": "e⁻ + AlH(NH2) → AlH⁻ + NH2", "ωB97M-V": 2.87, "PBE0-D3(BJ)": 2.8, "r²SCAN-D4": 2.83, "B2GP-PLYP-D3(BJ)": 2.99, "CCSD(T)": 2.84}, {"member": "e⁻ + GaH(NH2) → GaH⁻ + NH2", "ωB97M-V": 2.06, "PBE0-D3(BJ)": 1.99, "r²SCAN-D4": 1.97, "B2GP-PLYP-D3(BJ)": 2.15, "CCSD(T)": 2.05}, {"member": "e⁻ + InH(NH2) → InH⁻ + NH2", "ωB97M-V": 1.39, "PBE0-D3(BJ)": 1.27, "r²SCAN-D4": 1.24, "B2GP-PLYP-D3(BJ)": 1.37, "CCSD(T)": 1.32}, {"member": "e⁻ + SiH(NH2) → SiH⁻ + NH2", "ωB97M-V": 3.45, "PBE0-D3(BJ)": 3.06, "r²SCAN-D4": 2.89, "B2GP-PLYP-D3(BJ)": 3.32, "CCSD(T)": 3.25}, {"member": "e⁻ + GeH(NH2) → GeH⁻ + NH2", "ωB97M-V": 2.68, "PBE0-D3(BJ)": 2.47, "r²SCAN-D4": 2.31, "B2GP-PLYP-D3(BJ)": 2.68, "CCSD(T)": 2.61}, {"member": "e⁻ + SnH(NH2) → SnH⁻ + NH2", "ωB97M-V": 2.09, "PBE0-D3(BJ)": 1.9, "r²SCAN-D4": 1.76, "B2GP-PLYP-D3(BJ)": 2.1, "CCSD(T)": 2.02}, {"member": "e⁻ + PH(NH2) → PH⁻ + NH2", "note": "PH(NH2) keeps 1 imaginary mode, of up to 79i cm⁻¹, which pushing the atoms that way didn't remove.", "ωB97M-V": 2.37, "PBE0-D3(BJ)": 2.33, "r²SCAN-D4": 2.2, "B2GP-PLYP-D3(BJ)": 2.34, "CCSD(T)": 2.26}, {"member": "e⁻ + AsH(NH2) → AsH⁻ + NH2", "ωB97M-V": 1.72, "PBE0-D3(BJ)": 1.71, "r²SCAN-D4": 1.6, "B2GP-PLYP-D3(BJ)": 1.74, "CCSD(T)": 1.66}, {"member": "e⁻ + SeH(NH2) → SeH⁻ + NH2", "ωB97M-V": 0.25, "PBE0-D3(BJ)": 0.24, "r²SCAN-D4": 0.08, "B2GP-PLYP-D3(BJ)": 0.21, "CCSD(T)": 0.2}], "agreement": {"margin": 0.05, "all methods": {"on_each_member's_sign": {"agree": 12, "disagree": 0}, "on_each_pair's_order": {"agree": 62, "disagree": 0, "too_close_to_tell": 4}}, "PBE0-D3(BJ) against ωB97M-V": {"on_each_member's_sign": {"agree": 12, "disagree": 0}, "on_each_pair's_order": {"agree": 63, "disagree": 0, "too_close_to_tell": 3}, "mean_difference": -0.112, "mean_absolute_difference_as_percent_of_the_mean_size": 5.1, "mean_absolute_difference_in_changes_between_members_as_percent_of_their_mean_size": 11.2}, "r²SCAN-D4 against ωB97M-V": {"on_each_member's_sign": {"agree": 12, "disagree": 0}, "on_each_pair's_order": {"agree": 63, "disagree": 0, "too_close_to_tell": 3}, "mean_difference": -0.188, "mean_absolute_difference_as_percent_of_the_mean_size": 7.8, "mean_absolute_difference_in_changes_between_members_as_percent_of_their_mean_size": 13.9}, "B2GP-PLYP-D3(BJ) against ωB97M-V": {"on_each_member's_sign": {"agree": 12, "disagree": 0}, "on_each_pair's_order": {"agree": 63, "disagree": 0, "too_close_to_tell": 3}, "mean_difference": 0.0208, "mean_absolute_difference_as_percent_of_the_mean_size": 2.3, "mean_absolute_difference_in_changes_between_members_as_percent_of_their_mean_size": 6.7}, "CCSD(T) against ωB97M-V": {"on_each_member's_sign": {"agree": 12, "disagree": 0}, "on_each_pair's_order": {"agree": 62, "disagree": 0, "too_close_to_tell": 4}, "mean_difference": -0.0592, "mean_absolute_difference_as_percent_of_the_mean_size": 3.0, "mean_absolute_difference_in_changes_between_members_as_percent_of_their_mean_size": 5.5}}}]}